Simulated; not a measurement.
{"formula": "Y7O6F9", "space_group": "C2", "property": "band gap under pressure", "method": {"name": "r²SCAN, from cells of slightly less and more volume with the shape and atoms relaxed, at 0 K", "program": "dft", "known_error": "In our tests of r²SCAN on nine mostly stiff crystals without moments, the gap's dE/d ln V was on average 1.0 eV from the measured one and its dE/dP 7 meV per GPa, though a soft crystal's error per GPa can be many times that."}, "notes": ["The remaining notes are on the crystal's structure and ground state.", "The gap in r²SCAN is typically 20 to 30% too narrow, by our tests."], "caution": "Some of these results are doubtful; see the notes after them.", "structure": {"cell": {"a": 38.525, "b": 5.526, "c": 5.437, "beta": 90.17}, "sites": [["Y", "4c", 0.0352, 0.0018, 0.2102], ["Y", "4c", 0.0352, 0.5028, 0.7912], ["Y", "4c", 0.1063, 0.0326, 0.7995], ["Y", "4c", 0.1061, 0.5282, 0.2069], ["Y", "4c", 0.1764, 0.5, 0.7887], ["Y", "4c", 0.1771, 0.9743, 0.2112], ["Y", "4c", 0.2495, 0.0494, 0.7761], ["O", "2a", 0, 0.2408, 0], ["O", "2a", 0, 0.7405, 0], ["O", "4c", 0.0718, 0.2768, 0.0186], ["O", "4c", 0.0716, 0.7773, 0.9849], ["O", "4c", 0.1431, 0.7519, 0.976], ["O", "4c", 0.1451, 0.2517, 0.0319], ["O", "4c", 0.216, 0.7701, 0.9618], ["F", "2b", 0, 0.3201, 0.5], ["F", "2b", 0, 0.8191, 0.5], ["F", "4c", 0.0658, 0.1769, 0.5291], ["F", "4c", 0.0659, 0.678, 0.4732], ["F", "4c", 0.1306, 0.3685, 0.5575], ["F", "4c", 0.1325, 0.8609, 0.4572], ["F", "4c", 0.1941, 0.6153, 0.4074], ["F", "4c", 0.1947, 0.132, 0.5932], ["F", "4c", 0.2144, 0.2703, 0.047], ["F", "4c", 0.2498, 0.4238, 0.6127]], "relaxed_in": "r²SCAN", "starting_structure": "a calculated one from the Materials Project"}, "values": {"gap_slope_with_pressure_meV_per_GPa": null, "gap_slope_with_log_volume_eV": null, "least_direct_gap_slope_with_log_volume_eV": null, "hydrostatic_bulk_modulus_GPa": 111}, "ground_state": {"method": "r²SCAN", "program": "dft", "energy_above_hull_meV_per_atom": 13, "band_gap_eV": 5.6, "magnetic_order": "none"}, "notes_on_the_results": {"notes": ["With 2% less and more volume (steps of 0.02 in ln V), and the shape and atoms relaxed, the pressure changes by +2.24 and −2.19 GPa, which is a bulk modulus of 111 GPa. Each 1% of volume changes a by 0.30%, b by 0.42% and c by 0.27%, and the angles too.", "The r²SCAN gap changes by +88 meV when squeezed and by −47 meV when stretched. Those make no single slope. The squeezed side alone gives a dE/d ln V of −4.41 eV and the stretched side −2.37, and neither counts as a result.", "The least direct gap changes by +92 meV when squeezed and by −52 meV when stretched. Those make no single slope. The squeezed side alone gives a dE/d ln V of −4.60 eV and the stretched side −2.62, and neither counts as a result.", "Its elastic constants didn't settle whether the structure is mechanically stable, and these results are for it with its symmetry kept."]}, "run_times": {"this_property": ["r²SCAN relaxation in a fixed cell, 7 runs (44 atoms, 70 k-points): from 2.4 min (5 steps) to 4.5 min (6 steps) on 16 vCPUs (Intel Xeon), summing to 24 min.", "r²SCAN single point with band energies, 3 runs (44 atoms, 25 k-points, bands at 38 k-points): 45 to 62 s each on 16 vCPUs (Intel Xeon), summing to 2.8 min.", "Together these used 7.1 vCPU-hours."]}}